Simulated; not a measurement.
{"formula": "SrCaPdAg", "space_group": "Amm2", "property": "optical response and colour of a metal", "method": {"name": "r²SCAN", "program": "dft", "known_error": "In our tests on 21 metals, its reflectance near 633 nm missed the measured one by 4 percentage points in the median, but by 19 to 28 in copper, TiN and AuAl₂, and in an earlier test by 38 in VN."}, "notes": ["The spectrum is that of independent particles, without local fields or spin–orbit coupling. The free electrons' damping isn't calculated, but taken as 0.1 eV. The transitions between bands are smeared by 0.1 eV, and their lifetimes, which would smooth peaks and dips, are left out.", "A reflectance is a flat surface's at normal incidence, and the colour is that of its mirror reflection in daylight. They and ε are means over polarisations. The film is free-standing and has that mean ε, and the sunlight is AM1.5G. The sphere is far smaller than the wavelength, and a value for a range is a mean over photon energy.", "r²SCAN puts the filled d bands of Ag too high, so any transitions from them begin too low, in a true metal by some tenths of an eV.", "The lowest plasmon is taken as the first energy at which ε₁ rises through zero with an ε₂ under 2, or under 5 if that zero is sharp. The strongest peak of energy loss can lie far higher."], "structure": {"cell": {"a": 4.558, "b": 4.198, "c": 11.329}, "sites": [["Sr", "2a", 0, 0, 0], ["Ca", "2b", 0.5, 0, 0.2811], ["Pd", "2a", 0, 0, 0.72], ["Ag", "2b", 0.5, 0, 0.5769]], "relaxed_in": "r²SCAN", "starting_structure": "a calculated one from the Alexandria database"}, "values": {"unscreened_plasma_energy_of_free_electrons_eV": 4.15, "least_unscreened_plasma_energy_over_polarisations_eV": 3.56, "polarisation_of_plasmon_and_onset": "along a", "lowest_plasmon_eV": 6.09, "interband_onset_eV": null, "reflectance_percent": {"450 nm": 49, "550 nm": 58, "633 nm": 62, "650 nm": 62}, "permittivity_at_633_nm": {"ε1": -8.2, "ε2": 13}, "interband_ε2": {"0.5 eV": 26, "0.75 eV": 19, "1 eV": 16, "1.25 eV": 19, "1.5 eV": 19, "2 eV": 12, "3 eV": 5.2, "5 eV": 2.7}, "plasmonic_quality_−ε1/ε2_at_633_nm": 0.61, "colour_CIELAB": {"L*": 81, "a*": 1, "b*": 9, "C*": 9}, "sunlight_absorbed_by_an_opaque_piece_percent": 42, "daylight_through_a_10_nm_film_percent": 40, "width_of_hyperbolic_range_eV": 0.0, "absorption_of_a_small_sphere_in_water_um2_per_um3": {"400 to 700 nm": 34, "700 to 1350 nm": 7.5}, "mean_interband_ε2_from_800_to_2500_nm": 19}, "ground_state": {"method": "r²SCAN", "program": "dft", "energy_above_hull_meV_per_atom": 22, "magnetic_order": "none"}, "notes_on_the_results": {"notes": ["The free electrons' plasma energy is 4.15 eV (4.7 along a, 4.1 along b and 3.6 along c). The plasmon is given for light polarised along a, where the crystal conducts best. That polarisation's ε₁ first rises through zero at 1.04 eV, but with an ε₂ of 20 that is too damped to count as a plasmon. The lowest zero that is sharp, or has little loss, is the plasmon at 6.09 eV. By axis, the lowest plasmons are: 6.09 eV (a zero at 1.04 eV is too damped) along a, none under 8 eV (a zero at 1.41 eV is too damped) along b and none under 8 eV (a zero at 0.94 eV is too damped) along c.", "Up to 8 eV, the mean ε₂ of the transitions between bands has local peaks of 19 at 1.3 eV and 2.8 at 6.8 eV. For light polarised along a, the ε₂ of the transitions between bands is already over 1 at 0.3 eV, the lowest energy that is looked at, so no onset is given. A clear window, in which it stays under 1 just above the plasmon, is looked for only where the plasmon lies under 5 eV.", "At 633 nm, depending on the polarisation, it reflects 65% along a, 59% along b and 63% along c, a contrast of 6 points.", "Between 0.5 and 5 eV, a small sphere of it in water absorbs with its most prominent peak at 4.48 eV, where its cross-section for each volume is 103 μm² per μm³ and ε is −1.8 + 3.0i for the polarisation that absorbs most. The sphere's plasmon needs ε₁ near −3.5 and a small ε₂.", "From 5.08 eV to 6.90 eV, ε₁ is negative for one polarisation and positive for another, and that is the widest of several such stretches. But to count as hyperbolic it has to be larger in size than ε₂ in both, and no such range is 0.05 eV wide. Within that stretch it comes nearest at 6.16 eV, where ε is 0.18 + 1.6i along a, 0.49 + 2.5i along b and −0.43 + 2.2i along c."]}, "run_times": {"this_property": ["r²SCAN single point with independent-particle optics (4 atoms, 576 k-points, 76 bands, k·p interpolation between the k-points): 80 s on 4 vCPUs (AMD EPYC)."]}}